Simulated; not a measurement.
{"formula": "Mg2Si", "space_group": "Fm-3m", "property": "the elastic constants, and the bulk, shear and Young's moduli, in a hybrid", "method": {"name": "small strains in a hybrid, starting from the crystal as relaxed in B3LYP", "program": "dft", "run_in": "B3LYP", "as_run": ["The DFT code strained the relaxed crystal in B3LYP. Its stresses are corrected for a coarse k-mesh by runs of r²SCAN."], "in_general": "The crystal is strained slightly along each independent direction, in the hybrid that relaxed it and its own magnetic order. Each cell's atoms are relaxed on a coarse k-mesh, and r²SCAN's change of stress on a fine one corrects for that, except in a magnetic or correlated insulator, or where a strain nearly closes r²SCAN's gap. The moduli are Hill's means at 0 K. The DFT code relaxes the crystal and each strained cell's atoms, and gives the stresses. Our own scripts combine them and fit the constants."}, "notes": ["The DFT code strained the relaxed crystal in B3LYP. Its stresses are corrected for a coarse k-mesh by runs of r²SCAN."], "structure": {"cell": {"a": 6.363}, "sites": [["Mg", "8c", 0.25, 0.25, 0.25], ["Si", "4a", 0, 0, 0]], "relaxed_in": "B3LYP", "starting_structure": "a measured one from the Crystallography Open Database"}, "values": {"bulk_modulus_in_GPa": 55, "shear_modulus_in_GPa": 49, "Young's_modulus_in_GPa": 113}, "notes_on_the_results": {"notes": ["Elastic constants in GPa (atoms relaxed under strains of about 1%): C₁₁ = 124, C₁₂ = 20.9, C₄₄ = 47.4.", "A polycrystal, by Hill's mean: bulk modulus 55.2 GPa, shear modulus 49.0 GPa, Young's modulus 113 GPa, Poisson's ratio 0.16.", "Held at the hybrid's lattice and not its own, and with its atoms relaxed, r²SCAN gives a bulk modulus of 55.5 GPa and a shear modulus of 49.9 GPa."]}, "run_times": {"this_calculation": ["r²SCAN relaxation in a fixed cell for the elastic constants (3 atoms, 17×17×17 k-mesh, 1 step): 6 s on 4 vCPUs (AMD EPYC).", "r²SCAN relaxation in a fixed cell for the elastic constants, 2 runs (3 atoms, 17×17×17 k-mesh, 3 steps): 14 s each on 16 vCPUs (AMD EPYC).", "B3LYP relaxation in a fixed cell for the elastic constants, 2 runs (3 atoms, 5×5×5 k-mesh, 3 steps): 14 to 52 s each on 16 vCPUs.", "r²SCAN single point for the elastic constants, 4 runs (3 atoms): from 1 s (5×5×5 k-mesh) to 9 s (17×17×17 k-mesh) on 4 vCPUs (AMD EPYC), summing to 19 s.", "Together these used 27 vCPU-minutes."]}}